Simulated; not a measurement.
{"material": "amorphous In₉₄Zn₆ oxide", "nominal_atomic_percent": {"In": 38.06, "O": 59.51, "Zn": 2.43}, "how_its_cells_were_made": "The learned potential PET-MAD-S 1.6 cooled 6 melts of about 100 atoms (starting temperature 3300 to 3600 K) at 75 to 240 K/ps, with its pressure corrected to DFT's, to 45% of their starting temperature, and then to 300 K in a few ps. VASP, in r²SCAN+rVV10 without spin, then relaxed each glass's atoms and volume at 0 K. Springs kept the hot anions from pairing. So fast a quench leaves more disorder than a real glass has, and the composition may really crystallise or unmix.", "cell": "Number 6 of 6. One cell's values scatter about the glass's.", "atoms_in_the_cell": {"In": 38, "O": 60, "Zn": 3}, "structure": {"method": "A learned potential's quench, last relaxed in r²SCAN+rVV10 by our DFT code.", "cubic_cell_side_angstrom": 11.006, "positions_angstrom": {"In": [[4.24, 4.87, 6.67], [8.6, 10.6, 4.71], [7.69, 7.87, 2.7], [1.96, 7.95, 6.84], [3.64, 10.25, 0.8], [1.45, 7.09, 2.04], [9.6, 2.51, 6.71], [9.54, 7.75, 10.74], [4.8, 2.17, 1.64], [1.21, 9.16, 9.68], [7.67, 5.33, 5.44], [3.99, 3.41, 9.61], [6.87, 4.93, 1.1], [2.42, 10.02, 3.82], [1.13, 4.53, 8.85], [7.62, 2.41, 3.42], [6.1, 1.6, 6.73], [9.89, 4.54, 0.06], [3.71, 6.66, 9.5], [0.89, 5.07, 5.32], [4.61, 5.07, 3.53], [5.42, 9.78, 9.04], [6.76, 6.0, 9.0], [0.08, 1.67, 3.5], [7.06, 10.67, 0.58], [8.27, 8.76, 7.79], [7.06, 2.73, 9.56], [5.42, 8.02, 5.86], [2.94, 2.63, 4.85], [9.31, 0.3, 9.29], [5.61, 10.48, 3.61], [10.33, 10.0, 1.78], [10.17, 7.8, 5.03], [4.71, 7.49, 1.33], [2.12, 4.07, 1.34], [9.61, 5.88, 7.8], [0.41, 10.79, 6.52], [1.12, 1.51, 10.91]], "O": [[8.41, 7.18, 9.14], [1.98, 9.91, 7.69], [10.18, 9.24, 9.19], [10.73, 1.1, 8.01], [4.14, 9.49, 4.94], [0.51, 2.56, 1.66], [0.9, 10.9, 2.75], [0.33, 6.68, 6.55], [8.48, 3.41, 5.05], [0.1, 3.13, 10.03], [2.29, 0.68, 5.37], [6.89, 8.97, 4.53], [3.79, 7.08, 6.9], [6.06, 6.43, 2.54], [3.03, 2.38, 0.23], [6.89, 0.83, 4.88], [1.05, 9.07, 5.22], [6.19, 8.1, 7.83], [5.2, 0.1, 10.7], [9.15, 0.93, 2.83], [6.47, 0.97, 2.2], [8.66, 6.33, 3.9], [7.92, 4.51, 10.22], [6.12, 3.73, 2.8], [10.17, 1.0, 5.28], [4.09, 8.58, 10.37], [10.76, 4.21, 7.07], [0.41, 5.33, 1.39], [0.92, 3.15, 4.63], [0.4, 6.5, 3.78], [8.08, 1.39, 10.75], [10.39, 0.37, 0.17], [8.82, 3.72, 1.83], [3.86, 0.32, 2.64], [2.11, 10.74, 10.56], [8.71, 6.4, 1.15], [5.9, 9.2, 1.85], [5.36, 2.34, 8.51], [0.35, 8.36, 0.72], [3.27, 5.94, 2.01], [9.45, 9.06, 3.5], [4.83, 2.96, 5.69], [5.66, 6.38, 10.81], [10.65, 5.86, 9.6], [9.49, 9.67, 6.37], [5.19, 10.75, 7.24], [7.74, 4.81, 7.5], [5.66, 5.9, 5.3], [1.85, 7.36, 8.91], [3.43, 3.27, 2.87], [7.98, 1.73, 7.81], [8.51, 9.21, 0.99], [4.91, 5.18, 8.59], [7.52, 10.09, 9.3], [5.6, 3.38, 0.11], [8.64, 7.13, 6.38], [2.97, 4.93, 5.0], [2.71, 3.76, 7.78], [2.93, 8.66, 2.14], [2.66, 4.97, 10.37]], "Zn": [[3.45, 10.71, 6.58], [9.42, 1.93, 1.09], [9.83, 5.45, 2.67]]}}, "density": {"method": "The volume that VASP's r²SCAN+rVV10 gave after the learned potential's quench.", "known_error": "It was 4% from the measured density (root mean square) in 45 oxide glasses and dense films.", "g_per_cm3": 6.87}, "thermal_conductivity": {"method": "Calculated by the harmonic theory of Allen and Feldman, in r²SCAN+rVV10 without spin, by our plane-wave PAW DFT code. That relaxed the cell's atoms again at its volume, to 0.003 eV/Å, and found its force constants by perturbation theory, at 500 eV and Γ. They were interpolated to 4×4×4 wavevectors, with the long-ranged forces of the Born charges. A mode's diffusivity sums its couplings to the others by the heat flux, and we gave that sum's delta function a Gaussian's standard deviation of 0.97 meV, which is four spacings of the lower half of the modes. The modes have Bose–Einstein statistics, and the structure is frozen at every temperature. Anharmonicity, the long free paths of sound waves, any electrons' heat and a film's interfaces are left out.", "known_error": "It usually reads low, and it failed its check on films. For about 55 bulk oxide glasses at room temperature, it gave a median 0.8 of the measured value, and 0.65 to 1.1 for eight in ten. About a quarter of those were measured as diffusivities, which we multiplied by our own heat capacities. For 19 oxide and nitride films the median was 0.8 too, but that range was 0.5 to 1.6, and it predicted the changes between one laboratory's films no better than assuming none. In–Zn and In–Ga–Zn oxides read 0.45 to 0.75, and no oxide of Hf or Zr could be checked. Other temperatures are nearly unchecked, and the cold values can be much lower still, as Si₃N₄'s was at 100 K.", "at_300_k_w_per_m_k": 0.849, "along_x_y_and_z_at_300_k_w_per_m_k": [0.879, 0.852, 0.816], "by_temperature_w_per_m_k": {"100 K": 0.469, "150 K": 0.623, "200 K": 0.73, "250 K": 0.801, "300 K": 0.849, "400 K": 0.906, "500 K": 0.935, "600 K": 0.953}}, "dielectric_response": {"method": "Perturbation theory in r²SCAN+rVV10 by our DFT code, on a shifted 2×2×2 mesh, with the ions' part from the harmonic modes at Γ. One soft mode can dominate that part in a cell.", "known_error": "These weren't themselves checked against measurements. In 356 oxide cells both constants were a median 2% above those of a method in VASP, whose static constant erred by about 25% against measured oxides. That one was 1.6 to 1.8 times too high for five of nine films with much La or Zr, and only 0.4 to 0.6 of the four highest measured constants, those of Nb₂O₅, SrTa₂O₆, LaLuO₃ and a bismuth borate.", "electronic_dielectric_constant": 4.56, "static_dielectric_constant": 14.5, "mean_born_charges_e": {"In": 3.26, "O": -2.17, "Zn": 2.1}}, "notes_on_the_results": {"remarks": ["5 of the 6 melts showed Bragg peaks at first, and ended amorphous only when cooled again, faster."]}, "run_times": ["r²SCAN+rVV10 relaxation, perturbation theory with a field and Allen–Feldman sums in our DFT code (101 atoms): 781 s on 16 vCPUs (AMD EPYC)."]}